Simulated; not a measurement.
{"formula": "CaY2Sc", "space_group": "R3m", "property": "Bader charges", "method": {"name": "r²SCAN, with Bader's analysis of the density", "program": "our DFT code", "known_error": "In our tests on over 100 crystals, our DFT code's and VASP's mean charges of an element differed by 0.01 e in the median, and by about 0.3 e at most, in perchlorates, where our DFT code's match a calculation with all the electrons."}, "notes": ["Sites are numbered by element in the order of the structure's list, and are given only where an element's atoms differ by 0.05 e or more.", "A Bader charge is not an oxidation state: in a salt it's usually smaller, and in an alloy it also counts how the atoms share the space.", "Our own script averages the atoms' charges, and gives any maximum of the density on a bond between two like atoms of a non-metal or metalloid to those atoms.", "The remaining notes are on the crystal's structure and ground state.", "r²SCAN can give a metal moments that are too large, or that the real one lacks, and can choose the wrong order."], "caution": "Some of these results are doubtful; see the notes after them.", "values": {"mean_charges_e": null}, "structure": {"cell": {"a": 3.579, "c": 35.693}, "sites": [["Ca", "3a", 0, 0, 0], ["Y", "3a", 0, 0, 0.2442], ["Y", "3a", 0, 0, 0.4255], ["Sc", "3a", 0, 0, 0.835]], "relaxed_in": "r²SCAN", "starting_structure": "a calculated one from the Alexandria database"}, "ground_state": {"method": "r²SCAN", "program": "our DFT code", "energy_above_hull_meV_per_atom": 109, "magnetic_order": "ferrimagnetic", "kind_of_order_is_decided_in_this_method": false}, "notes_on_the_results": {"notes": ["A run for this analysis departs from the ground state's: a moment differs by 0.19 μB. So one of the two isn't converged, or they are in different states. For that reason its figures, which follow, don't count as the crystal's values.", "Bader charges, in e, as each element's mean: Ca +0.95, Y −0.43 and Sc +0.09.", "The density has maxima away from the nuclei, whose 0.19 electrons per formula unit belong to no atom.", "Where an element's atoms differ, their charges by site are: Y1 −0.49 and Y2 −0.36.", "The atoms' regions have mean volumes, in Å³, of: Ca 21.2, Y 40.9 and Sc 27.1."]}, "run_times": {"this_property": ["Our DFT code, r²SCAN single point with Bader charges, 2 runs (4 atoms, 2,048 k-points, spin-polarised): 2.0 to 4.2 min each on 16 vCPUs (Intel Xeon)."]}}